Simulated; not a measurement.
{"formula": "C10H10AuCl5N2", "space_group": "Ibam", "property": "effective masses", "method": {"name": "r²SCAN+rVV10 without spin–orbit coupling or phonons, as the bare bands' conductivity masses, averaged over each edge's carriers at 300 K", "program": "The DFT code and BoltzTraP2 26.3.1"}, "notes": ["A carrier's mass is the harmonic mean over directions.", "The distance to the next band is the least at one k-point, among the states within 0.1 eV of the edge.", "Spin–orbit coupling on its heavy atoms can change the masses markedly.", "Values are capped at 50 mₑ. A heavier mass is only rough, and the interpolation's noise can make it far too light.", "Coordinates of k are in the reciprocal axes of the conventional cell."], "caution": "Some of these results are doubtful; see the notes after them.", "values": {"electron_mass_mₑ": 2.0, "electron_masses_by_direction_mₑ": {"along b": 0.92, "along a": 2.6, "along c": "over 50"}, "electron_density_of_states_mass_mₑ": 3.2, "effective_density_of_conduction_states_at_300_K_per_cm3": 1.4e+20, "conduction_bottom_at": "Γ", "distance_to_the_next_conduction_band_eV": 0.29, "hole_mass_mₑ": 4.0, "hole_masses_by_direction_mₑ": {"along c": 1.3, "along a": "over 50", "along b": "over 50"}, "hole_density_of_states_mass_mₑ": 10, "effective_density_of_valence_states_at_300_K_per_cm3": 8.5e+20, "valence_top_at": "zone-boundary point k = (0.5, 0.5, 0)", "distance_to_the_next_valence_band_eV": 0.03}, "structure": {"cell": {"a": 7.552, "b": 12.916, "c": 14.613}, "sites": [["N", "8g", 0, 0.2325, 0.25], ["H", "8g", 0, 0.1511, 0.25], ["H", "16k", 0.1226, 0.2342, 0.1236], ["H", "16k", 0.1248, 0.4288, 0.1173], ["Au", "4c", 0, 0, 0], ["C", "8g", 0, 0.443, 0.25], ["C", "16k", 0.0694, 0.2821, 0.1778], ["C", "16k", 0.0689, 0.3888, 0.1755], ["Cl", "4a", 0, 0, 0.25], ["Cl", "8j", 0.1368, 0.8406, 0], ["Cl", "8j", 0.2303, 0.5828, 0]], "relaxed_in": "r²SCAN+rVV10", "starting_structure": "a measured one from the Crystallography Open Database"}, "ground_state": {"method": "r²SCAN+rVV10", "program": "dft", "energy_above_hull_meV_per_atom": 183, "magnetic_order": "none"}, "notes_on_the_results": {"notes": ["Electrons, whose edge lies at Γ: 0.92 mₑ along b, 2.65 along a and 65 along c, with a harmonic mean of 2.03. Their density-of-states mass, with all bands and valleys, is 3.16 mₑ. At the edge's own wavevector, the next band lies 0.52 eV higher. Among the states within 0.1 eV of the edge, that vertical distance falls to about 0.29 eV.", "The valence band comes within 0.02 eV of its top at Γ too.", "Holes, whose edge lies at the zone-boundary point k = (0.5, 0.5, 0): 1.34 mₑ along c, 170 along a and 530 along b, with a harmonic mean of 3.97. Their band comes within 0.02 eV of that edge at Γ, where the gap counts as direct. Their density-of-states mass, with all bands and valleys, is 10.5 mₑ. At the edge's own wavevector, the next band lies 0.13 eV lower. Among the states within 0.1 eV of the edge, that vertical distance falls to about 0.03 eV.", "The remaining notes are on the crystal's structure and ground state.", "In our tests on crystals of molecules, so narrow a gap in r²SCAN+rVV10 was typically 25 to 40% narrower than HSE06's."], "on_the_method": {"known_error": "We have no test on crystals of molecules or on bands as narrow as its holes', whose masses depend strongly on the functional, and whose real carriers often hop as small polarons."}}, "run_times": {"this_property": ["r²SCAN+rVV10 single point with band energies, 6 runs (56 atoms, 3×3×3 k-mesh): from 13 s (bands at 1 k-point) to 2.0 min (bands at 320 k-points) on 16 vCPUs, summing to 5.8 min.", "BoltzTraP2, band interpolation and Boltzmann transport (56 atoms, 10 bands, 399 irreducible k-points): 4 s on 4 vCPUs (AMD EPYC).", "Together these used 94 vCPU-minutes."]}}